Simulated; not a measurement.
{"material": "Nb(110) on Ru-ended RuSi(111) (caesium chloride structure)", "family": "metal films on ceramics with which they would react", "design": {"metal": "Nb(110)", "substrate": "RuSi(111):Ru"}, "interface": "Nb(110) on Ru-ended RuSi(111) (caesium chloride structure)", "metal_structure": "bcc", "model": "A clean film on a clean face, at 0 K. It is strained to a common cell with at least six of its atoms to a layer, and never to a smaller one or a multiple of that, even where the two lattices match, so it usually meets the face at many different sites. The work of adhesion is the work to part them, or twice the metal's surface energy if that is less. The contact angle follows from it by the Young–Dupré equation.", "method": "r²SCAN+rVV10 with PAW at 450 eV, in the DFT code. The learned potential PET-MAD searched for the face's reconstruction and the film's placing, and DFT relaxed the lowest that it found, with the ceramic's lower half held and the film's outer layers rigid. There is no dipole correction. Each material's crystal and surface energy, and an insulator's band edges, were calculated once beforehand, and aren't among this design's timed runs.", "check_against_measurements": {"summary": "This method failed its check. On 45 pairs that would react, changes in the work of adhesion were 1.3 J/m² from those of liquid drops, mostly read at second hand, where 0.45 was allowed and predicting none gives 0.94. Under half of the large changes had the right sign. The drops' works were divided by 0.78, for temperature. A real drop lies on the products of its reaction, while this film lies on the unreacted crystal. The angle was not scored, and the height and any barrier are unchecked.", "properties": {}}, "warnings": ["This face's ending names its highest atoms, or an ionic crystal's highest cation, which needn't make up its whole outer plane."], "work_of_adhesion_J_per_m2": 4.36, "work_to_part_J_per_m2": 4.36, "work_to_part_before_sides_relax_J_per_m2": 4.76, "work_to_part_by_PET_MAD_J_per_m2": 3.88, "contact_angle_degrees": 41, "metal_surface_energy_J_per_m2": 2.48, "ceramic_surface_energy_mean_of_both_faces_J_per_m2": 2.55, "first_layer_above_highest_ceramic_atom_angstrom": 1.96, "first_layer_to_nearest_ceramic_atom": {"Nb–Ru": {"least_angstrom": 2.37, "mean_angstrom": 2.59}, "Nb–Si": {"least_angstrom": 2.71, "mean_angstrom": 2.98}}, "in_the_top_angstrom_of_a_cell_of_the_bare_face": "1 Ru and 1 Si", "area_angstrom2": 117.2, "film_principal_strains": [0.019, -0.0016], "angle_as_laid_between_film_shortest_in_plane_bond_and_face_shortest_repeat_degrees": 4.7, "k_mesh": [3, 3, 1], "crystals": ["RuSi is indexed in Pm-3m, with a = 2.908 Å, as DFT relaxed it. It started from the Materials Project's entry mp-381, which PET-MAD relaxed first."], "structure_relaxed_by_PET_MAD": {"cell_angstrom": [[-10.282, -3.562, 0.0], [2.056, -10.685, 0.0], [0.0, 0.0, 27.401]], "elements": ["Ru", "Ru", "Ru", "Ru", "Ru", "Ru", "Ru", "Ru", "Si", "Si", "Si", "Si", "Si", "Si", "Si", "Si", "Ru", "Ru", "Ru", "Ru", "Ru", "Ru", "Ru", "Ru", "Si", "Si", "Si", "Si", "Si", "Si", "Si", "Si", "Ru", "Ru", "Ru", "Ru", "Ru", "Ru", "Ru", "Ru", "Si", "Si", "Si", "Si", "Si", "Si", "Si", "Si", "Ru", "Ru", "Ru", "Ru", "Ru", "Ru", "Ru", "Ru", "Si", "Si", "Si", "Si", "Si", "Si", "Si", "Si", "Ru", "Ru", "Ru", "Ru", "Ru", "Ru", "Ru", "Ru", "Si", "Si", "Si", "Si", "Si", "Si", "Si", "Si", "Nb", "Nb", "Nb", "Nb", "Nb", "Nb", "Nb", "Nb", "Nb", "Nb", "Nb", "Nb", "Nb", "Nb", "Nb", "Nb", "Nb", "Nb", "Nb", "Nb", "Nb", "Nb", "Nb", "Nb", "Nb", "Nb", "Nb", "Nb", "Nb", "Nb", "Nb", "Nb", "Nb", "Nb", "Nb", "Nb", "Nb", "Nb", "Nb", "Nb", "Nb", "Nb", "Nb", "Nb", "Nb", "Nb", "Nb", "Nb", "Nb", "Nb", "Nb", "Nb", "Nb", "Nb", "Nb", "Nb", "Nb", "Nb", "Nb", "Nb"], "positions_angstrom": [[-4.182, -2.352, 12.932], [-4.086, -9.489, 12.882], [-0.032, -2.295, 12.861], [0.099, -9.39, 12.826], [-2.142, -5.951, 12.864], [-6.171, -13.092, 12.878], [-8.159, -9.535, 12.83], [-6.216, -6.083, 12.825], [-6.124, -10.713, 12.15], [-8.328, -7.146, 12.312], [-1.982, -10.644, 12.321], [-4.131, -7.136, 12.124], [-6.18, -3.655, 12.32], [-0.029, -7.028, 12.312], [-2.1, -3.536, 12.574], [2.055, -10.665, 12.127], [-4.095, -11.882, 11.221], [-6.153, -8.347, 11.18], [-2.093, -1.187, 11.255], [-2.055, -8.34, 11.248], [-4.133, -4.724, 11.251], [-8.188, -11.87, 11.18], [-0.045, -4.725, 11.343], [-8.202, -4.74, 11.245], [-4.098, -2.385, 10.446], [-4.107, -9.519, 10.428], [-0.018, -2.374, 10.423], [-0.01, -9.515, 10.42], [-2.068, -5.924, 10.424], [-6.149, -13.056, 10.428], [-8.244, -9.489, 10.431], [-6.16, -5.922, 10.421], [-6.154, -10.695, 9.556], [-8.254, -7.13, 9.619], [-2.057, -10.688, 9.576], [-4.1, -7.114, 9.587], [-6.167, -3.56, 9.577], [-0.01, -7.096, 9.62], [-2.047, -3.567, 9.585], [-0.004, -0.016, 9.588], [-4.113, -11.872, 8.771], [-6.169, -8.311, 8.771], [-2.056, -1.187, 8.771], [-2.056, -8.311, 8.771], [-4.113, -4.749, 8.771], [-8.225, -11.872, 8.771], [0.0, -4.749, 8.771], [-8.225, -4.749, 8.771], [-4.113, -2.374, 7.965], [-4.113, -9.498, 7.965], [0.0, -2.374, 7.965], [0.0, -9.498, 7.965], [-2.056, -5.936, 7.965], [-6.169, -13.06, 7.965], [-8.225, -9.498, 7.965], [-6.169, -5.936, 7.965], [-6.169, -10.685, 7.002], [-8.225, -7.124, 7.002], [-2.056, -10.685, 7.002], [-4.112, -7.124, 7.002], [-6.169, -3.562, 7.002], [0.0, -7.124, 7.002], [-2.056, -3.562, 7.002], [-10.282, -3.562, 7.002], [-4.112, -11.873, 6.351], [-6.169, -8.311, 6.351], [-2.056, -1.188, 6.351], [-2.056, -8.311, 6.351], [-4.112, -4.749, 6.351], [-8.225, -11.873, 6.351], [0.0, -4.749, 6.351], [-8.225, -4.749, 6.351], [-4.112, -2.375, 5.5], [-4.112, -9.498, 5.5], [0.0, -2.375, 5.5], [0.0, -9.498, 5.5], [-2.056, -5.936, 5.5], [-6.169, -13.06, 5.5], [-8.225, -9.498, 5.5], [-6.169, -5.936, 5.5], [-1.012, -2.384, 15.09], [-2.552, -5.039, 15.087], [-1.473, -7.837, 14.617], [-0.308, -10.568, 14.912], [-5.389, -5.111, 14.901], [-4.259, -7.82, 14.827], [-3.163, -10.647, 14.94], [-3.866, -2.501, 15.309], [-8.335, -5.473, 14.61], [-7.087, -8.089, 14.722], [-5.945, -10.806, 14.864], [-4.688, -13.285, 14.935], [0.189, -4.854, 14.457], [-8.87, -11.176, 14.725], [-7.689, -13.757, 14.831], [-0.119, -0.828, 17.244], [-1.748, -3.729, 17.357], [-0.53, -6.337, 17.098], [0.622, -8.89, 17.156], [-4.748, -3.968, 17.353], [-3.448, -6.587, 17.24], [-2.241, -9.111, 17.192], [-0.981, -11.694, 17.358], [-7.613, -4.169, 17.187], [-6.376, -6.761, 17.152], [-5.147, -9.358, 17.178], [-3.938, -11.96, 17.32], [-9.16, -7.04, 17.095], [-8.02, -9.606, 17.12], [-6.796, -12.215, 17.178], [-0.998, -2.258, 19.57], [-2.644, -5.108, 19.57], [-1.41, -7.72, 19.57], [-0.176, -10.332, 19.57], [-5.522, -5.345, 19.57], [-4.289, -7.957, 19.57], [-3.055, -10.569, 19.57], [-3.877, -2.496, 19.57], [-8.401, -5.583, 19.57], [-7.168, -8.195, 19.57], [-5.934, -10.807, 19.57], [-4.7, -13.419, 19.57], [0.235, -4.87, 19.57], [-8.813, -11.044, 19.57], [-7.579, -13.656, 19.57], [-0.176, -0.834, 21.901], [-1.821, -3.683, 21.901], [-0.587, -6.295, 21.901], [0.646, -8.907, 21.901], [-4.7, -3.921, 21.901], [-3.466, -6.533, 21.901], [-2.232, -9.144, 21.901], [-0.999, -11.756, 21.901], [-7.579, -4.158, 21.901], [-6.345, -6.77, 21.901], [-5.111, -9.382, 21.901], [-3.878, -11.994, 21.901], [-9.224, -7.008, 21.901], [-7.99, -9.619, 21.901], [-6.756, -12.231, 21.901]]}, "structure_relaxed_by_DFT": {"cell_angstrom": [[-10.282, -3.562, 0.0], [2.056, -10.685, 0.0], [0.0, 0.0, 27.401]], "elements": ["Ru", "Ru", "Ru", "Ru", "Ru", "Ru", "Ru", "Ru", "Si", "Si", "Si", "Si", "Si", "Si", "Si", "Si", "Ru", "Ru", "Ru", "Ru", "Ru", "Ru", "Ru", "Ru", "Si", "Si", "Si", "Si", "Si", "Si", "Si", "Si", "Ru", "Ru", "Ru", "Ru", "Ru", "Ru", "Ru", "Ru", "Si", "Si", "Si", "Si", "Si", "Si", "Si", "Si", "Ru", "Ru", "Ru", "Ru", "Ru", "Ru", "Ru", "Ru", "Si", "Si", "Si", "Si", "Si", "Si", "Si", "Si", "Ru", "Ru", "Ru", "Ru", "Ru", "Ru", "Ru", "Ru", "Si", "Si", "Si", "Si", "Si", "Si", "Si", "Si", "Nb", "Nb", "Nb", "Nb", "Nb", "Nb", "Nb", "Nb", "Nb", "Nb", "Nb", "Nb", "Nb", "Nb", "Nb", "Nb", "Nb", "Nb", "Nb", "Nb", "Nb", "Nb", "Nb", "Nb", "Nb", "Nb", "Nb", "Nb", "Nb", "Nb", "Nb", "Nb", "Nb", "Nb", "Nb", "Nb", "Nb", "Nb", "Nb", "Nb", "Nb", "Nb", "Nb", "Nb", "Nb", "Nb", "Nb", "Nb", "Nb", "Nb", "Nb", "Nb", "Nb", "Nb", "Nb", "Nb", "Nb", "Nb", "Nb", "Nb"], "positions_angstrom": [[-4.148, -2.361, 12.89], [-4.161, -9.449, 12.852], [-0.021, -2.326, 12.806], [0.097, -9.401, 12.801], [-2.108, -5.939, 12.808], [-6.236, -13.041, 12.852], [-8.152, -9.538, 12.801], [-6.202, -6.07, 12.799], [-6.137, -10.703, 12.119], [-8.296, -7.162, 12.329], [-2.007, -10.649, 12.282], [-4.116, -7.11, 12.122], [-6.181, -3.625, 12.283], [-0.0, -7.04, 12.33], [-2.092, -3.539, 12.302], [2.04, -10.686, 12.124], [-4.092, -11.884, 11.232], [-6.155, -8.34, 11.158], [-2.095, -1.182, 11.216], [-2.069, -8.351, 11.254], [-4.136, -4.72, 11.214], [-8.194, -11.869, 11.159], [-0.024, -4.735, 11.335], [-8.196, -4.717, 11.256], [-4.113, -2.374, 10.417], [-4.1, -9.517, 10.406], [-0.012, -2.376, 10.393], [-0.014, -9.507, 10.396], [-2.061, -5.925, 10.394], [-6.146, -13.06, 10.406], [-8.234, -9.492, 10.407], [-6.167, -5.919, 10.395], [-6.143, -10.7, 9.57], [-8.26, -7.118, 9.64], [-2.064, -10.682, 9.572], [-4.091, -7.116, 9.601], [-6.176, -3.556, 9.572], [-0.021, -7.096, 9.64], [-2.038, -3.572, 9.602], [0.004, -0.023, 9.602], [-4.113, -11.872, 8.771], [-6.169, -8.311, 8.771], [-2.056, -1.187, 8.771], [-2.056, -8.311, 8.771], [-4.113, -4.749, 8.771], [-8.225, -11.872, 8.771], [0.0, -4.749, 8.771], [-8.225, -4.749, 8.771], [-4.113, -2.374, 7.965], [-4.113, -9.498, 7.965], [0.0, -2.374, 7.965], [0.0, -9.498, 7.965], [-2.056, -5.936, 7.965], [-6.169, -13.06, 7.965], [-8.225, -9.498, 7.965], [-6.169, -5.936, 7.965], [-6.169, -10.685, 7.002], [-8.225, -7.124, 7.002], [-2.056, -10.685, 7.002], [-4.112, -7.124, 7.002], [-6.169, -3.562, 7.002], [0.0, -7.124, 7.002], [-2.056, -3.562, 7.002], [-10.282, -3.562, 7.002], [-4.112, -11.873, 6.351], [-6.169, -8.311, 6.351], [-2.056, -1.188, 6.351], [-2.056, -8.311, 6.351], [-4.112, -4.749, 6.351], [-8.225, -11.873, 6.351], [0.0, -4.749, 6.351], [-8.225, -4.749, 6.351], [-4.112, -2.375, 5.5], [-4.112, -9.498, 5.5], [0.0, -2.375, 5.5], [0.0, -9.498, 5.5], [-2.056, -5.936, 5.5], [-6.169, -13.06, 5.5], [-8.225, -9.498, 5.5], [-6.169, -5.936, 5.5], [-1.058, -2.352, 14.99], [-2.595, -5.012, 14.989], [-1.417, -7.785, 14.707], [-0.314, -10.54, 14.909], [-5.411, -5.123, 14.897], [-4.238, -7.784, 14.835], [-3.161, -10.615, 14.895], [-3.906, -2.478, 15.24], [-8.352, -5.549, 14.701], [-7.071, -8.102, 14.727], [-5.938, -10.81, 14.822], [-4.714, -13.309, 14.89], [0.197, -4.851, 14.534], [-8.849, -11.183, 14.729], [-7.708, -13.793, 14.837], [-0.123, -0.849, 17.171], [-1.749, -3.728, 17.214], [-0.545, -6.303, 17.073], [0.645, -8.876, 17.115], [-4.742, -3.991, 17.254], [-3.431, -6.574, 17.17], [-2.236, -9.109, 17.136], [-0.961, -11.69, 17.258], [-7.612, -4.178, 17.133], [-6.375, -6.786, 17.111], [-5.132, -9.366, 17.135], [-3.942, -11.96, 17.233], [-9.197, -7.045, 17.071], [-8.008, -9.611, 17.062], [-6.782, -12.226, 17.135], [-0.991, -2.266, 19.439], [-2.636, -5.115, 19.439], [-1.403, -7.727, 19.439], [-0.169, -10.339, 19.439], [-5.515, -5.352, 19.439], [-4.282, -7.964, 19.439], [-3.048, -10.576, 19.439], [-3.87, -2.503, 19.439], [-8.394, -5.59, 19.439], [-7.16, -8.202, 19.439], [-5.927, -10.814, 19.439], [-4.693, -13.426, 19.439], [0.242, -4.878, 19.439], [-8.806, -11.051, 19.439], [-7.572, -13.663, 19.439], [-0.169, -0.841, 21.769], [-1.814, -3.69, 21.769], [-0.58, -6.302, 21.769], [0.654, -8.914, 21.769], [-4.693, -3.928, 21.769], [-3.459, -6.54, 21.769], [-2.225, -9.152, 21.769], [-0.992, -11.764, 21.769], [-7.572, -4.165, 21.769], [-6.338, -6.777, 21.769], [-5.104, -9.389, 21.769], [-3.87, -12.001, 21.769], [-9.217, -7.015, 21.769], [-7.983, -9.627, 21.769], [-6.749, -12.238, 21.769]]}, "notes_on_the_results": {"warnings": ["By PET-MAD's energies of known phases, these two would react, by 0.24 eV an atom. This is their contact before any new phase has grown."]}, "run_times": ["search of a film's placings with PET-MAD (140 atoms): 107 s on 16 vCPUs (AMD EPYC).", "r²SCAN+rVV10 relaxation of a slab, 5 runs (60 to 140 atoms): 73 to 457 s each on 16 vCPUs (AMD EPYC)."]}